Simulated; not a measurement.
{"formula": "LaYPS", "space_group": "R3m", "property": "electric field gradients and quadrupole couplings", "method": {"name": "r²SCAN", "program": "dft", "known_error": "In our tests on 74 crystals, 83 quadrupole couplings of various elements lay typically 10% from the measured ones, and within 25% four times in five, though small ones can be far off."}, "notes": ["The gradients are for atoms at rest. Vzz is the tensor's principal value of largest size. A coupling is the size of eQVzz/h, for the isotope's tabulated quadrupole moment Q (Stone, IAEA, INDC(NDS)-0833, 2021)."], "caution": "Some of these results are doubtful; see the notes after them.", "structure": {"cell": {"a": 4.087, "c": 20.172}, "sites": [["La", "3a", 0, 0, 0], ["Y", "3a", 0, 0, 0.4951], ["P", "3a", 0, 0, 0.7529], ["S", "3a", 0, 0, 0.2418]], "relaxed_in": "r²SCAN", "starting_structure": "a calculated one from the Alexandria database"}, "values": {"sites": {"La": {"Vzz_1e21_V_per_m2": -0.89, "asymmetry": 0.0, "Vzz_axis": "along c", "isotope": "139La", "quadrupole_coupling_size_MHz": 4.44, "highest_NQR_line_MHz": 0.951}, "Y": {"Vzz_1e21_V_per_m2": 0.79, "asymmetry": 0.0}, "P": {"Vzz_1e21_V_per_m2": 0.5, "asymmetry": 0.0}, "S": {"Vzz_1e21_V_per_m2": -0.82, "asymmetry": 0.0, "isotope": "33S", "quadrupole_coupling_size_MHz": 1.37, "highest_NQR_line_MHz": 0.684}}}, "ground_state": {"method": "r²SCAN", "program": "dft", "energy_above_hull_meV_per_atom": 24, "magnetic_order": "none"}, "notes_on_the_results": {"notes": ["At Y, P and S, a coarser mesh of k-points may change the gradient by up to a quarter, or by 0.04 × 10²¹ V/m² where it is small."]}, "run_times": {"this_property": ["r²SCAN single point with electric field gradients (4 atoms, 10,976 k-points): 23 s on 16 vCPUs (AMD EPYC).", "r²SCAN single point with electric field gradients (4 atoms, 4,000 k-points): 31 s on 4 vCPUs (AMD EPYC).", "Together these used 8.2 vCPU-minutes."]}}